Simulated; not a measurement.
{"formula": "PbMn(SO4)2", "space_group": "P4_32_12", "property": "piezoelectric response", "method": {"name": "r²SCAN+U (U = 1.7 eV on Mn), from the Berry phases and stresses of strained cells, the Born charges and the vibrations at Γ, at 0 K, with those charges from Berry phases, and with the electronic permittivity in HSE06, in its magnetic order and averaged over that order's domains", "program": "dft", "known_error": "In our tests of r²SCAN on three crystals like wurtzite, d₃₃ was 2 to 20% from the measured one, and a soft crystal's coefficients, or those whose electrons' and atoms' parts largely cancel, can be much further off; none of those tests was on a magnet."}, "notes": ["Perturbation theory here doesn't take r²SCAN with spin, so the electronic permittivity, on which k² and g rest in part, is HSE06's. In our tests HSE06's electronic permittivity was 5% below the measured one in MnO, and 7 to 25% below PBEsol+U's in four oxides.", "The coefficients are the independent ones of one structural domain, in Voigt's notation, with x along a and y in the plane of a and b. e is for a held strain, and d for a free crystal. Both change sign in the inverted crystal.", "The values leave out spin–orbit coupling.", "The remaining notes are on the crystal's structure and ground state.", "In our tests on oxides of divalent Mn or Ni, the gap in r²SCAN with a U was mostly too narrow, by up to 1.8 eV.", "With spin–orbit coupling a gap in r²SCAN+U is usually too narrow, so it needn't be nearer the real one than the gap without.", "r²SCAN+U can choose the wrong magnetic order, or give one to a crystal that really has none."], "caution": "Some of these results are doubtful; see the notes after them.", "structure": {"cell": {"a": 6.774, "c": 13.818}, "sites": [["Pb", "4a", 0.2492, 0.2492, 0], ["Mn", "4a", 0.6659, 0.6659, 0], ["S", "8b", 0.1744, 0.7543, 0.0073], ["O", "8b", 0.0099, 0.3599, 0.4953], ["O", "8b", 0.1107, 0.1597, 0.2644], ["O", "8b", 0.115, 0.7905, 0.5767], ["O", "8b", 0.1212, 0.8295, 0.4049]], "relaxed_in": "r²SCAN+U (U = 1.7 eV on Mn)", "starting_structure": "a measured one from the Crystallography Open Database"}, "values": {"largest_longitudinal_e_C_per_m2": 0.0, "largest_longitudinal_d_pC_per_N": 0.0, "largest_shear_d_pC_per_N": 3.4, "size_of_hydrostatic_d_pC_per_N": 0.0, "largest_longitudinal_g_mV_m_per_N": 0.0, "largest_thickness_coupling_k2_percent": 0.0, "largest_shear_thickness_coupling_k2_percent": 0.0, "largest_clamped_film_e31f_C_per_m2": 0.07, "largest_harvesting_figure_GPa": 0.03, "e_C_per_m2": {"e14": 0.07}, "d_pC_per_N": {"d14": 3.4}, "elastic_constants_GPa": {"C11": 125, "C12": 53.1, "C13": 36.1, "C33": 146, "C44": 19.5, "C66": 29.3}}, "ground_state": {"method": "r²SCAN+U", "program": "dft", "energy_above_hull_meV_per_atom": 0, "magnetic_order": "antiferromagnetic"}, "notes_on_the_results": {"notes": ["Its symmetry allows a shear response alone, and no longitudinal one. Of e₁₄, 0.00 comes from the electrons with the atoms held, and +0.07 from the atoms' shifts, to which the vibration at 1115 cm⁻¹ (56% O and 44% S, by kinetic energy) gives +0.07.", "A plate's most nearly longitudinal thickness vibration has a coupling k² of under 0.1%, however the plate is cut. A shear thickness vibration's k² is under 0.1% in any cut.", "In a film that its substrate holds in the plane, the transverse coefficient e₃₁,f, which is the charge on its faces for a stretch in the plane, is up to 0.07 C/m² in size, with the film's normal along (x, y, z) = (0.38, 0.92, 0.07). With that normal, e₃₁,f is +0.07 C/m² for a stretch along (x, y, z) = (−0.68, 0.22, 0.70), against −0.06 for one across that. Of the +0.07, 0.00 comes from the electrons with the atoms held, and +0.07 from the atoms' shifts, to which the vibration at 1115 cm⁻¹ (56% O and 44% S, by kinetic energy) gives +0.07. The harvesting figure e₃₁,f²/ε is under 0.1 GPa.", "The largest shear coefficient of any cut is 3.4 pC/N in size, with the field along any direction normal to c, and the shear in the plane normal to the field. The crystal isn't polar, so an equal pressure on all sides gives no polarisation.", "No total e here reaches 0.1 C/m², and two programs' values can differ by 0.02 C/m², so e and the figures that follow from it are rough.", "For comparison, the crystal was relaxed again and calculated wholly in PBEsol, with a U of 3.9 eV on Mn. Its volume there is 0.3% smaller. Its gap on the k-mesh is then 4.49 eV. That gives a largest longitudinal e of 0.00 C/m² and d of 0.0 pC/N. That relaxation, and any run in PBEsol with phonons or Berry phases, count in this record's times, but not in its values.", "The remaining notes are on the crystal's structure and ground state.", "The ground state's band edges weren't searched for again with spin–orbit coupling, so its gap with that may be too wide."]}, "run_times": {"this_property": ["r²SCAN+U finite-difference Γ-point phonons with their ground state (96 atoms, 8 k-points, spin-polarised): 80 min on 16 vCPUs (Intel Xeon).", "r²SCAN+U single point with Berry-phase polarisation, 80 runs (96 atoms, 18 k-points, spin-polarised): 44 s to 3.9 min each on 16 vCPUs, summing to 3.1 h.", "HSE06 single point (96 atoms, 4 k-points, spin-polarised): 2.5 min on 16 vCPUs (Intel Xeon).", "HSE06 DFPT permittivity and Born charges with their ground state (96 atoms, 4 k-points, further k-points of its own for the field's response, spin-polarised): 36 min on 32 vCPUs (Intel Xeon).", "PBEsol+U single point, 2 runs (96 atoms, spin-polarised): 23 s (8 k-points) and 93 s (36 k-points) on 16 vCPUs (Intel Xeon).", "PBEsol+U relaxation (96 atoms, 8 k-points, spin-polarised, 5 steps): 51 s on 16 vCPUs (Intel Xeon).", "PBEsol+U single point with band energies, 3 runs (96 atoms, 36 k-points, spin-polarised): from 3.3 min (bands at 12 k-points) to 12 min (bands at 75 k-points) on 16 vCPUs (Intel Xeon), summing to 24 min.", "PBEsol+U DFPT Γ-point phonons, permittivity and Born charges with their ground state (96 atoms, 8 k-points, further k-points of its own for the field's response, spin-polarised): 21 min on 16 vCPUs (Intel Xeon).", "PBEsol+U single point with Berry-phase polarisation, 7 runs (96 atoms, 18 k-points, spin-polarised): 27 to 89 s each on 16 vCPUs, summing to 6.3 min.", "Together these used 105 vCPU-hours."]}}